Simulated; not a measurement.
{"formula": "TaMoS4", "space_group": "Pm", "property": "Bader charges", "method": {"name": "r²SCAN+rVV10, with Bader's analysis of the density", "program": "our DFT code", "known_error": "In our tests on over 100 crystals, our DFT code's and VASP's mean charges of an element differed by 0.01 e in the median, and by about 0.3 e at most, in perchlorates, where our DFT code's match a calculation with all the electrons."}, "notes": ["Sites are numbered by element in the order of the structure's list, and are given only where an element's atoms differ by 0.05 e or more.", "A Bader charge is not an oxidation state: in a salt it's usually smaller, and in an alloy it also counts how the atoms share the space.", "Our own script averages the atoms' charges, and gives any maximum of the density on a bond between two like atoms of a non-metal or metalloid to those atoms.", "The values leave out spin–orbit coupling.", "The remaining notes are on the crystal's structure and ground state.", "The ground state's two gaps alone don't show whether spin–orbit coupling has inverted the bands.", "r²SCAN+rVV10 can choose the wrong magnetic order, or give one to a crystal that really has none."], "caution": "The crystal's structure or ground state is in some doubt; see the notes after the results.", "values": {"mean_charges_e": {"Ta": 1.89, "Mo": 1.3, "S": -0.8}, "charges_of_unlike_sites_e": {"S1": -0.75, "S2": -0.76, "S3": -0.84, "S4": -0.84}, "mean_basin_volumes_Å3": {"Ta": 12.1, "Mo": 12.9, "S": 21.8}}, "structure": {"cell": {"a": 5.655, "b": 3.263, "c": 6.372, "beta": 107.36}, "sites": [["Ta", "1a", 0, 0, 0], ["Mo", "1b", 0.4906, 0.5, 0.9996], ["S", "1a", 0.5739, 0, 0.7491], ["S", "1a", 0.7422, 0, 0.25], ["S", "1b", 0.0772, 0.5, 0.7425], ["S", "1b", 0.2501, 0.5, 0.2564]], "relaxed_in": "r²SCAN+rVV10", "starting_structure": "a calculated one from the Materials Project"}, "ground_state": {"method": "r²SCAN+rVV10", "program": "our DFT code", "energy_above_hull_meV_per_atom": 8, "magnetic_order": "antiferromagnetic"}, "notes_on_the_results": {"notes": ["The remaining notes are on the crystal's structure and ground state.", "In r²SCAN+rVV10, a gap as narrow as this crystal's is often half the real one, or less."]}, "run_times": {"this_property": ["Our DFT code, r²SCAN+rVV10 single point with Bader charges (12 atoms, 400 k-points, spin-polarised): 57 s on 16 vCPUs (AMD EPYC)."]}}